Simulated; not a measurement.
{"formula": "Sn2O(CN2)", "space_group": "Pccn", "property": "point defect", "of": {"defect": "F on O's site"}, "method": {"name": "DD-RSH-CAM supercell at one k-point, with the atoms held where r²SCAN left them after a search in PBEsol, and corrected for its size", "program": "VASP 6.6.1, with our DFT code for the band gap and the permittivities, and pydefect 0.10.1 for the correction", "known_error": "Seventeen donors' levels were 0.19 eV from measured ones on average, but the six deeper than 0.1 eV were 0.4 off and the worst 1.7."}, "notes": ["Charges from +1 to −1 were calculated, in a supercell of 96 atoms whose images lie 11.1 Å apart. There, at one mean-value k-point, away from Γ, VASP relaxed eleven defect structures with PBEsol, and then, with r²SCAN, the best at each charge that the defect held. A relaxation stops, often at its first step in the second functional, once it is predicted to gain under 4 meV more in the first or 8 meV in the second, and that gain is counted. One that runs out of steps may have up to 50 meV left. The size correction (after Kumagai and Oba) uses a static permittivity of 12 to 69 by axis.", "VASP then ran DD-RSH-CAM on three of the defect's structures and on the perfect cell, with the atoms held. Those are the states that were stable in r²SCAN or might become so, and the hybrid hasn't tested any other charge. The valence-band top is the perfect cell's highest level, moved by r²SCAN's step from its k-point to the true top, and the gap of 2.5 eV is DD-RSH-CAM's by our DFT code. These values leave out spin–orbit coupling, which hardly changes the ground state's gap. DD-RSH-CAM's share of exact exchange falls from 100% at short range to 18% at long range, which is the inverse of the crystal's electronic permittivity, and is half way between at 0.4 Å.", "Only the nearest neighbours are listed, so longer bonds may be left out.", "In our tests on nine oxides of Zn, Cd or main-group metals, DD-RSH-CAM's gap was always wider than the measured one, by 0.7 eV on average. So this gap may be too wide, and levels may lie nearer one edge or both than is given.", "The remaining notes are on the crystal's structure and ground state.", "The gap in r²SCAN is typically 20 to 30% too narrow, by our tests."], "values": {"host_band_gap_eV": 2.47, "stable_charges": [1, -1], "transition_levels": [{"charges": "+1/-1", "above_valence_band_eV": 2.17, "below_conduction_band_eV": 0.3}]}, "structure": {"cell": {"a": 5.46, "b": 13.506, "c": 5.561}, "sites": [["Sn", "8e", 0.0476, 0.1505, 0.4651], ["C", "4a", 0, 0, 0], ["O", "4c", 0.25, 0.25, 0.2504], ["N", "8e", 0.1231, 0.0665, 0.0874]], "relaxed_in": "r²SCAN", "starting_structure": "a calculated one from the Materials Cloud three-dimensional crystals database, as copied in the data set Massive Atomic Diversity"}, "ground_state": {"method": "r²SCAN", "program": "our DFT code", "energy_above_hull_meV_per_atom": 78, "magnetic_order": "none"}, "notes_on_the_results": {"notes": ["As the Fermi level rises through the gap, the defect's charge goes from +1 to −1. (+1/−1) lies 2.17 eV above the valence-band top and 0.30 eV below the conduction-band bottom. It takes more than one electron at once (negative U), and there the charge 0 lies 0.26 eV higher.", "Counting from the valence-band top, the study from r²SCAN's energies, in HSE06's gap of 2.0 eV, has (+1/−1) at 1.80 eV. That puts (+1/−1) 0.20 eV below HSE06's conduction-band bottom.", "At a charge of +1, it has 4 Sn at 2.21 to 2.64 Å and 1 O at 2.65 Å, where O had 4 Sn at 2.11 to 2.35 Å and 1 O at 2.78 Å. At a charge of −1, it has 2 Sn at 2.20 to 2.36 Å, where O had 4 Sn at 2.11 to 2.35 Å (of which 2 Sn are now 2.72 to 3.60 Å away), and lies 1.7 Å off the site.", "At a charge of −1 the extra electrons spread widely from each of the search's usual starting structures that settled in PBEsol, whose conduction band lies too low. So four distorted starting structures were relaxed again at a k-point where that band lies 0.34 eV higher. The lowest structure that kept those electrons localised was relaxed in r²SCAN at the usual k-point, and kept them there too."]}, "run_times": {"this_property": ["Our DFT code, r²SCAN DFPT permittivity and Born charges with their ground state (24 atoms, 40 k-points, further k-points of its own for the field's response): 41 s on 16 vCPUs (AMD EPYC).", "Our DFT code, RPA@r²SCAN dielectric matrix at one q-point with its ground state (24 atoms, 2 k-points, 1,711 empty bands, 150 eV screening cutoff): 64 s on 16 vCPUs (AMD EPYC).", "Our DFT code, DD-RSH-CAM single point (24 atoms, 24 k-points): 2.4 min on 16 vCPUs (AMD EPYC).", "Our DFT code, DD-RSH-CAM's screened stand-in single point with band energies (24 atoms, 24 k-points, bands at 3 k-points): 3.5 min on 16 vCPUs (AMD EPYC).", "Our DFT code, r²SCAN single point (24 atoms, 24 k-points): 17 s on 4 vCPUs (AMD EPYC).", "Our DFT code, HSE06 single point with band energies (24 atoms, 24 k-points, bands at 3 k-points): 3.6 min on 16 vCPUs (AMD EPYC).", "Our DFT code, r²SCAN single point with band energies (24 atoms, 64 k-points, bands at 4 k-points): 27 s on 4 vCPUs (AMD EPYC).", "Our DFT code, r²SCAN DFPT Γ-point phonons, permittivity and Born charges with their ground state (24 atoms, 40 k-points, further k-points of its own for the field's response): 1.8 min on 16 vCPUs (AMD EPYC).", "Our DFT code, r²SCAN DFPT Γ-point phonons with their ground state (24 atoms, 168 k-points): 3.5 min on 16 vCPUs (AMD EPYC).", "pydefect, finite-size charge corrections, 16 runs: 2 to 3 s each on 4 vCPUs, summing to 42 s.", "Its runs, timed or not, include those on the perfect crystal, and the semilocal search for the defect's structures."]}}